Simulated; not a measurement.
{"property": "how strain changes a hop's barrier", "host": "SiGe ordered as zinc blende", "formula": "SiGe", "defect": "an interstitial W", "symbol": "W_i", "method": "Plane-wave PAW DFT, in a supercell of 256 sites with one k-point away from Γ, Gaussian smearing of 0.01 eV and no symmetry, at 0 K and without vibrations, dispersion or spin–orbit coupling. The starts are the lowest form and the highest saddle of the lowest path for long-range travel that a search with elastic bands had found in r²SCAN, without strain and with an older build. r²SCAN relaxed the atoms to 0.005 eV/Å without strain, and to 0.01 at each strain of the series. The saddle, to twice those forces, came from a minimum-mode search that tested its curvature and order once but not its ends, and was mostly followed by relaxations across that mode and our own Newton steps along it. HSE06, PBEsol and DD-r²SCAN each moved the atoms again, without strain. Each method has its own lattice and elastic constants, and its cutoff's middle is 450 eV in r²SCAN, 390 eV in HSE06, 390 eV in PBEsol and 450 eV in DD-r²SCAN. DD-r²SCAN is a dielectric-dependent global hybrid on r²SCAN, whose 7.7% of exact exchange is the inverse of r²SCAN's optical permittivity. Each relaxed cell was searched for lower electronic states. A strained one starts from the unstrained structure and magnetic order, so another form may come lower under strain. Dipoles come from the stress less the perfect supercell's, averaged over the defect's own symmetry.", "known_error": "This kind missed its check against measurements. The main methods missed five measured migration volumes, all small, by 93% of their mean size on average. Only one was in a host with a gap, germanium, where r²SCAN has the right sign but over twice the size. No saddle's anisotropy was checked. A migration volume can depend on the supercell's size, mostly in oxides and Ge. In r²SCAN a larger supercell changed 13 of 77 migration volumes by over 10% and 0.5 Å³, with a median of 19% among those. Ten of them were among the 32 in oxides, and two among the five in Ge.", "definitions": "Strain and stress are positive in tension. The conventional cell's a lies along x and its b in the plane of x and y, and tensors are listed as xx, yy, zz, yz, xz and xy. The elastic dipole is minus the formation energy's slope in the strain, with the atoms' chemical potentials fixed. The relaxation volume is that energy's slope in the pressure, where 1 Å³ is 6.24 meV/GPa. It's the crystal's change of volume at a fixed number of sites. An atom's listed neighbours are only its nearest, and may leave out bonds that are over about a tenth longer. The barrier is the saddle's energy over the lowest form's, which needn't lie beside it, and leaves out the defect's formation. The migration dipole is the saddle's less the mean over the lowest form's orientations, and a positive migration volume means that pressure raises the barrier. Under biaxial strain the crystal is a film on the named plane with a free face, and under uniaxial stress a bar along the named direction with free sides, both by linear elasticity. Slopes are for the printed orientation under each equivalent plane or direction. The series takes at each sign the one that lowers the energy most, as if the defect could turn, and does so for the form and the saddle separately, so it gives the easiest copy of this hop, which needn't be enough for long-range travel. The barrier's slopes hold only while a strain splits the lowest form's orientations by less than kT.", "notes": ["By the search, a change of spin on the way could lower the barrier.", "This charge needn't be the stable one at a given Fermi level.", "In r²SCAN the program doubted the state or energy of the saddle (changed_orbitals).", "HSE06 has no value for the saddle, since its spin was shared out differently.", "PBEsol has no value for the saddle, since an atom moved 0.48 Å from r²SCAN's structure.", "DD-r²SCAN has no value for the saddle, since its spin was shared out differently.", "In r²SCAN the search for lower electronic states lowered the saddle by 0.36 eV, and the values are for that lower state.", "The series has no value for the saddle at any strain, since its run didn't finish."], "host_crystal": {"space_group": "F-43m", "a_b_c_Å": {"r²SCAN": [5.547, 5.547, 5.547], "HSE06": [5.551, 5.551, 5.551], "PBEsol": [5.54, 5.54, 5.54], "DD-r²SCAN": [5.539, 5.539, 5.539]}, "volume_per_atom_Å3": {"r²SCAN": 21.33, "HSE06": 21.38, "PBEsol": 21.25, "DD-r²SCAN": 21.24}, "bulk_modulus_GPa": {"r²SCAN": 84, "HSE06": 85, "PBEsol": 81, "DD-r²SCAN": 87}, "elastic_constants_in_r²SCAN_GPa": {"C11": 149, "C12": 52, "C44": 77}, "band_gap_eV": {"r²SCAN": 0.77, "HSE06": 1.1, "PBEsol": 0.46, "DD-r²SCAN": 1.08}, "gap_under_pressure_meV_per_GPa": {"r²SCAN": -17.5, "HSE06": -17.6, "PBEsol": -19.4, "DD-r²SCAN": -16.5}}, "lowest_form": {"charge": 0, "net_spin_μB": 0, "structure_in_r²SCAN": {"point_group_within_0.04_Å": "-43m", "in_words": "One W lies between the sites, with 4 Si at 2.45 Å and 6 Ge at 2.83 Å.", "nearest_atoms_Å": ["W 0.00 0.00 0.00", "Si 1.41 -1.41 -1.41", "Si -1.41 1.41 -1.41", "Si -1.41 -1.41 1.41", "Si 1.41 1.41 1.41", "Ge 0.00 -2.83 0.00", "Ge 2.83 0.00 0.00", "Ge -2.83 0.00 0.00", "Ge 0.00 2.83 0.00", "Ge 0.00 0.00 2.83", "Ge 0.00 0.00 -2.83"]}, "Bader_charges_and_volumes_in_r²SCAN": "W +0.08 e and 19.1 Å³; the perfect host's Ge -0.35 e and 23.4 Å³; the perfect host's Si +0.35 e and 19.2 Å³", "elastic_dipole_eV": {"r²SCAN": [2.7, 2.7, 2.7, 0.0, 0.0, 0.0], "HSE06": [2.3, 2.3, 2.3, 0.0, 0.0, 0.0], "PBEsol": [1.9, 1.9, 1.9, 0.0, 0.0, 0.0], "DD-r²SCAN": [2.7, 2.7, 2.7, 0.0, 0.0, 0.0]}, "relaxation_volume_Å3": {"r²SCAN": 5.1, "HSE06": 4.3, "PBEsol": 3.8, "DD-r²SCAN": 5.0}}, "saddle": {"charge": 0, "net_spin_μB": 0, "structure_in_r²SCAN": {"point_group_within_0.04_Å": "1", "in_words": "One W lies between the sites, with 3 Si at 2.43 to 2.51 Å and 3 Ge at 2.48 to 2.62 Å.", "nearest_atoms_Å": ["W 0.00 0.00 0.00", "Si 2.08 0.72 1.03", "Si -0.77 -2.08 1.01", "Ge 0.37 2.37 -0.62", "Ge -2.40 -0.40 -0.61", "Si -0.90 0.84 -2.18", "Ge 0.58 -0.61 2.48"]}, "Bader_charges_and_volumes_in_r²SCAN": "W +0.19 e and 19.8 Å³", "elastic_dipole_eV": {"r²SCAN": [10.5, 10.3, 12.6, -0.8, 0.7, -3.9]}, "relaxation_volume_Å3": {"r²SCAN": 21.1}}, "hop": {"largest_moves_between_its_ends": "W by (1.4, -1.4, -1.4) Å", "barrier_eV": {"r²SCAN": 2.27}, "migration_dipole_eV": {"r²SCAN": [7.8, 7.6, 9.9, -0.8, 0.7, -3.9]}, "migration_volume_Å3": {"r²SCAN": 16.0}, "slopes_of_the_barrier": {"meV_per_%_of_biaxial_strain": {"(0 0 1)": {"r²SCAN": -84}, "(0 1 0)": {"r²SCAN": -124}, "(1 0 0)": {"r²SCAN": -121}}, "meV_per_%_of_strain_under_uniaxial_stress": {"[1 1 0]": {"r²SCAN": 0}, "[1 -1 0]": {"r²SCAN": -81}, "[1 0 -1]": {"r²SCAN": -53}, "[0 1 1]": {"r²SCAN": -50}, "[0 1 -1], [1 0 1]": {"r²SCAN": -67}}}, "classical_rates_with_an_assumed_prefactor_of_1e13_per_s": {"at_400_°C": {"log10_of_hops_per_s": {"r²SCAN": -4.0}, "factor_at_1_GPa_of_pressure": {"r²SCAN": 0.18}}, "at_1000_°C": {"log10_of_hops_per_s": {"r²SCAN": 4.0}, "factor_at_1_GPa_of_pressure": {"r²SCAN": 0.4}}}}, "agreement_of_the_methods": "No second method gave the same states, so these values aren't confirmed.", "series_in_r²SCAN": {"hydrostatic_pressure": {"volume_change_%": [-1.5, 0.0, 1.5], "pressure_GPa": [1.31, 0.0, -1.22], "lowest_form": {"change_in_formation_energy_meV": [42, 0, -38], "mean_distance_from_W_to_its_4_nearest_Si_Å": [2.443, 2.449, 2.455]}, "saddle": {"change_in_formation_energy_meV": [null, 0, null], "mean_distance_from_W_to_its_3_nearest_Si_Å": [null, 2.459, null]}, "barrier_eV": [null, 2.27, null]}, "biaxial_strain_on_(0 0 1)_unless_another_is_named": {"strain_%": [-2.0, -1.0, 0.0, 1.0, 2.0], "stress_GPa": [-3.53, -1.7, 0.0, 1.59, 3.07], "volume_change_per_unit_strain": 1.3, "lowest_form": {"change_in_formation_energy_meV": [77, 37, 0, -33, -63], "mean_distance_from_W_to_its_4_nearest_Si_Å": [2.439, 2.444, 2.449, 2.454, 2.459]}, "saddle": {"change_in_formation_energy_meV": [null, null, 0, null, null], "mean_distance_from_W_to_its_3_nearest_Si_Å": [null, null, 2.459, null, null]}, "barrier_eV": [null, null, 2.27, null, null]}, "uniaxial_stress_along_[1 1 0]_unless_another_is_named": {"strain_%": [-1.0, 0.0, 1.0], "stress_GPa": [-1.63, 0.0, 1.55], "volume_change_per_unit_strain": 0.63, "lowest_form": {"change_in_formation_energy_meV": [14, 0, -19], "mean_distance_from_W_to_its_4_nearest_Si_Å": [2.447, 2.449, 2.452]}, "saddle": {"change_in_formation_energy_meV": [null, 0, null], "mean_distance_from_W_to_its_3_nearest_Si_Å": [null, 2.459, null]}, "barrier_eV": [null, 2.27, null]}}, "run_times": ["r²SCAN relaxation and search for lower states of the perfect supercell, in the DFT code (256 atoms): 131 s on 32 vCPUs (AMD EPYC).", "r²SCAN relaxation and search for lower states, in the DFT code (257 atoms): 682 s on 32 vCPUs (AMD EPYC).", "r²SCAN relaxations and searches for lower states under strain of the perfect supercell, in the DFT code, 5 runs (256 atoms): 213 to 448 s each on 32 vCPUs (AMD EPYC).", "r²SCAN relaxations and searches for lower states under strain, in the DFT code (257 atoms): 2,359 s on 32 vCPUs (AMD EPYC).", "r²SCAN saddle search and search for lower states, in the DFT code (257 atoms): 13,869 s on 32 vCPUs (AMD EPYC).", "HSE06 relaxation and search for lower states of the perfect supercell, in the DFT code (256 atoms): 55 s on one H200.", "HSE06 relaxation and search for lower states, in the DFT code (257 atoms): 3,458 s on 32 vCPUs (AMD EPYC 9755).", "HSE06 saddle search and search for lower states, in the DFT code (257 atoms): 2,118 s on one H100.", "PBEsol relaxation and search for lower states of the perfect supercell, in the DFT code (256 atoms): 169 s on 16 vCPUs (AMD EPYC).", "PBEsol relaxation and search for lower states, in the DFT code (257 atoms): 635 s on 16 vCPUs (Intel Xeon).", "PBEsol saddle search and search for lower states, in the DFT code (257 atoms): 3,696 s on 16 vCPUs (Intel Xeon).", "DD-r²SCAN relaxation and search for lower states of the perfect supercell, in the DFT code (256 atoms): 74 s on one H200.", "DD-r²SCAN relaxation and search for lower states, in the DFT code (257 atoms): 95 s on one H100.", "DD-r²SCAN saddle search and search for lower states, in the DFT code (257 atoms): 1,681 s on one H100."]}